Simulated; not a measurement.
{"formula": "Sr2YPd4Sn3", "space_group": "P-4m2", "property": "plasma frequency and Fermi velocity", "method": {"name": "r²SCAN", "program": "The DFT code and BoltzTraP2 26.3.1", "known_error": "In our tests on 28 metals, its plasma frequencies missed the measured ones by 13% in the median and were mostly too high, most of all in the magnets Fe and FeSn, at 1.7 and 2.6 times the measured."}, "notes": ["BoltzTraP2 interpolated the bands from 228 irreducible k-points. The sums over the Fermi surface are at 300 K, without spin–orbit coupling. The plasma frequency is Drude's, unscreened. All electrons are taken to have one mean free path λ, which isn't calculated. Correlations that make electrons heavier are left out."], "values": {"plasma_frequency_eV": 3.37, "rms_fermi_velocity_1e5_m_per_s": 4.87, "resistivity_times_mean_free_path_1e-16_ohm_m2": 21.8, "lowest_plasma_frequency_eV": 2.04, "highest_plasma_frequency_eV": 3.87, "resistivity_times_mean_free_path_along_best_axis_1e-16_ohm_m2": 16.5, "resistivity_times_mean_free_path_along_worst_axis_1e-16_ohm_m2": 59.5}, "structure": {"cell": {"a": 4.629, "c": 11.211}, "sites": [["Sr", "2g", 0, 0.5, 0.2707], ["Y", "1a", 0, 0, 0], ["Pd", "1c", 0.5, 0.5, 0.5], ["Pd", "1d", 0, 0, 0.5], ["Pd", "2g", 0, 0.5, 0.8549], ["Sn", "1b", 0.5, 0.5, 0], ["Sn", "2g", 0, 0.5, 0.6192]], "relaxed_in": "r²SCAN", "starting_structure": "a calculated one from the Alexandria database"}, "ground_state": {"method": "r²SCAN", "program": "dft", "energy_above_hull_meV_per_atom": 45, "magnetic_order": "none"}, "notes_on_the_results": {"notes": ["The plasma frequency is 3.87 eV in the ab plane and 2.04 along c, with a root mean square of 3.37. On their own k-mesh, these sums have 0.44 states per eV and atom at the Fermi level.", "The resistivity times λ is 16.5 × 10⁻¹⁶ Ω m² in the ab plane and 59.5 along c, with a harmonic mean of 21.8."]}, "run_times": {"this_property": ["r²SCAN single point with band energies (10 atoms, 196 k-points, bands at 40 k-points): 28 s on 4 vCPUs (AMD EPYC).", "r²SCAN single point with band energies, 4 runs (10 atoms, 196 k-points): from 17 s (bands at 92 k-points) to 46 s (bands at 320 k-points) on 16 vCPUs (AMD EPYC), summing to 2.0 min.", "BoltzTraP2, band interpolation and Boltzmann transport, 3 runs (10 atoms, 7 bands): from 3 s (40 irreducible k-points) to 3 s (228 irreducible k-points) on 4 vCPUs (AMD EPYC), summing to 9 s.", "Together these used 34 vCPU-minutes."]}}